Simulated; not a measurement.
{"formula": "C6H14N4O2", "space_group": "C2/c", "property": "spin–orbit splittings at the band edges", "method": {"name": "r²SCAN with spin–orbit coupling", "program": "dft", "known_error": "In our tests on 11 semiconductors with no atom heavier than tellurium, r²SCAN's split-off energies were typically 5% under the measured ones (in Carrier and Wei, arXiv:cond-mat/0403409), while its gaps are usually too narrow, and its spin splittings have had only one test against measurement (Sakano et al., arXiv:1205.3005)."}, "notes": ["The bands, and so the gap, were made self-consistent with spin–orbit coupling, with no atom moved.", "The crystal has an inversion, which with time reversal keeps every level twofold, so no band's spins are split.", "Coordinates of k are in the reciprocal axes of the conventional cell.", "The remaining notes are on the crystal's structure and ground state.", "In a crystal of molecules, the gap in r²SCAN+rVV10 was typically 35 to 45% narrower than by G₀W₀ in our tests."], "caution": "The crystal's structure or ground state is in some doubt; see the notes after the results.", "values": {"r²SCAN_gap_without_the_coupling_eV": 5.66, "r²SCAN_gap_with_the_coupling_eV": 5.66, "valence_top_at": "zone-boundary point k = (1, 0, 0)", "conduction_bottom_at": "near k = (0, 0.44, 0)", "valence_spin_splitting_meV": 0, "valence_spin_splitting_coefficient_α_eV_Å": 0, "conduction_spin_splitting_meV": 0, "conduction_spin_splitting_coefficient_α_eV_Å": 0}, "structure": {"cell": {"a": 12.161, "b": 7.361, "c": 9.122, "beta": 103.33}, "sites": [["C", "8f", 0.0206, 0.0781, 0.0538], ["C", "8f", 0.0796, 0.2227, 0.9814], ["C", "8f", 0.1624, 0.476, 0.5446], ["H", "8f", 0.022, 0.2752, 0.88], ["H", "8f", 0.0511, 0.1398, 0.4106], ["H", "8f", 0.0791, 0.0262, 0.1552], ["H", "8f", 0.1086, 0.361, 0.1937], ["H", "8f", 0.1522, 0.1627, 0.9467], ["H", "8f", 0.1938, 0.3779, 0.7594], ["H", "8f", 0.2384, 0.2379, 0.6259], ["O", "8f", 0.1732, 0.455, 0.4118], ["N", "8f", 0.1166, 0.3709, 0.086], ["N", "8f", 0.1956, 0.3483, 0.6513]], "relaxed_in": "r²SCAN+rVV10", "starting_structure": "a measured one from the Crystallography Open Database"}, "ground_state": {"method": "r²SCAN+rVV10", "program": "dft", "energy_above_hull_meV_per_atom": 60, "magnetic_order": "none"}, "notes_on_the_results": {"notes": ["Without the coupling, neither edge is a threefold level that lies clear of the other bands, so no split-off energy is given.", "The remaining notes are on the crystal's structure and ground state.", "Its volume ends 7% smaller and its cell's a ends 7% shorter than in the measured structure from which it began. The calculation leaves out thermal and zero-point expansion."]}, "run_times": {"this_property": ["r²SCAN single point (52 atoms, 24 k-points): 9 s on 4 vCPUs (AMD EPYC).", "r²SCAN single point (52 atoms, 100 k-points): 15 s on 16 vCPUs (AMD EPYC).", "r²SCAN single point with band energies, 3 runs (52 atoms, 24 k-points): from 5 s (bands at 15 k-points) to 16 s (bands at 73 k-points) on 16 vCPUs (AMD EPYC), summing to 30 s.", "r²SCAN+SOC single point with band energies (52 atoms, 24 k-points, with a search for the band edges over many further k-points): 21 s on 16 vCPUs (AMD EPYC).", "Together these used 18 vCPU-minutes."]}}